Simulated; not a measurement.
{"formula": "LaHfZn17", "space_group": "R3m", "property": "relaxed structure and formation energy", "method": {"name": "r²SCAN", "program": "dft", "known_error": "On alloys and other crystals with few anions or none in our tests, it missed measured formation enthalpies by 0.05 eV per atom and volumes by 1.5% on average. Its competing phases and elements may have used any of our builds. Put on one zero, their energies agreed within 0.13 meV per atom in nine of ten, but about one magnetic run in fifty ended in another state."}, "notes": ["A learned potential took the relaxation's first steps, and DFT finished it. No distortion of lower symmetry was looked for, except any that an order of spins or orbitals brings, so the crystal may be unstable against one.", "The values with spin–orbit coupling rest on a further run, with no atom moved. All the others leave it out.", "The hull is built from a list of measured and predicted phases of these elements, in the same method. Most of those were relaxed by a learned potential and then loosely by DFT, which in a few left the potential's cell as it was.", "In our tests the cohesive energies of 22 transition metals missed by 0.4 eV per atom on average, and a compound carries its elements' errors in proportion.", "The states at the Fermi level are averaged over about 0.1 eV.", "A label such as Zn1 counts that element's sites, in the structure's order.", "The formation energy is relative to double hcp La, hcp Hf and hcp Zn.", "Our list of phases has no other structure of this formula, so none was compared."], "values": {"formation_energy_eV_per_atom": -0.199, "energy_above_hull_meV_per_atom": 40, "cohesive_energy_eV_per_atom": 2.06, "band_gap_eV": 0.0, "states_at_fermi_level_per_eV_per_atom": 0.18, "unenhanced_sommerfeld_coefficient_mJ_per_K2_per_mol_of_atoms": 0.43, "density_g_per_cm3": 8.11, "volume_Å3_per_atom": 15.4, "magnetic_order": "none", "formation_energy_with_spin_orbit_eV_per_atom": -0.199, "band_gap_with_spin_orbit_eV": 0.0, "states_at_fermi_level_with_spin_orbit_per_eV_per_atom": 0.18, "dimensions_of_bonding": 3, "is_polar": true, "nearest_neighbours_Å": {"Zn–Zn": 2.52, "Hf–Zn": 2.92, "La–Zn": 3.14}, "neighbours": {"La": "19 Zn at 3.14 to 3.37 Å", "Hf": "16 Zn at 2.92 to 3.38 Å", "Zn1": "13 Zn (1 at 2.57, 6 at 2.72 and 6 at 2.95 Å) and 1 Hf at 2.92 Å", "Zn2": "13 Zn at 2.57 to 2.94 Å and 1 La at 3.14 Å", "Zn3": "9 Zn at 2.52 to 2.72 Å, 1 Hf at 3.18 Å and 1 La at 3.21 Å", "Zn4": "10 Zn at 2.53 to 2.72 Å, 1 La at 3.31 Å and 1 Hf at 3.38 Å [icosahedron]", "Zn5": "9 Zn at 2.52 to 2.94 Å, 1 Hf at 3.12 Å and 2 La at 3.33 and 3.37 Å [distorted icosahedron]", "Zn6": "10 Zn at 2.53 to 2.95 Å, 1 Hf at 3.10 Å and 1 La at 3.16 Å"}, "lowest_mixture_of_other_formulas": [{"formula": "LaZn13", "space_group": "Fm-3c", "share_of_atoms": 0.737, "formation_energy_eV_per_atom": -0.249, "structure_is_from": "the Materials Project"}, {"formula": "Hf6Zn23", "space_group": "Fm-3m", "share_of_atoms": 0.244, "formation_energy_eV_per_atom": -0.219, "structure_is_from": "Alexandria"}, {"formula": "Hf5Zn39", "space_group": "C2/m", "share_of_atoms": 0.019, "formation_energy_eV_per_atom": -0.155, "structure_is_by_analogy": true}], "energy_above_that_mixture_meV_per_atom": 40}, "structure": {"cell": {"a": 8.852, "c": 12.933}, "sites": [["La", "3a", 0, 0, 0.0004], ["Hf", "3a", 0, 0, 0.3325], ["Zn", "3a", 0, 0, 0.5584], ["Zn", "3a", 0, 0, 0.7572], ["Zn", "9b", 0.1681, 0.8319, 0.1483], ["Zn", "9b", 0.1702, 0.8298, 0.4991], ["Zn", "9b", 0.1768, 0.8232, 0.8456], ["Zn", "18c", 0.0399, 0.3684, 0.3308]], "relaxed_in": "r²SCAN", "before_relaxation": {"source": "a calculated one from the Alexandria database", "space_group": "R3m", "cell": {"a": 8.964, "c": 13.14}, "sites": [["La", "3a", 0, 0, 0], ["Hf", "3a", 0, 0, 0.334], ["Zn", "3a", 0, 0, 0.5575], ["Zn", "3a", 0, 0, 0.7568], ["Zn", "9b", 0.1704, 0.8296, 0.1461], ["Zn", "9b", 0.1729, 0.8271, 0.5006], ["Zn", "9b", 0.1805, 0.8195, 0.8465], ["Zn", "18c", 0.039, 0.3671, 0.3312]]}}, "notes_on_the_results": {"notes": ["No lower state came from starting with parallel spins."]}, "run_times": {"relaxation_and_ground_state": ["The learned potential PET-MAD, first guess at the structure, which DFT may not use (19 atoms): 10 s on 4 vCPUs (AMD EPYC).", "r²SCAN single point, 2 runs (19 atoms): 30 s (112 k-points, light settings) and 39 s (32 k-points, spin-polarised) on 4 vCPUs (Intel Xeon).", "r²SCAN single point, 3 runs (19 atoms): from 16 s (112 k-points, spin-polarised, light settings) to 27 s (400 k-points) on 16 vCPUs (Intel Xeon), summing to 61 s.", "r²SCAN relaxation (19 atoms, 175 k-points, 4 steps): 68 s on 16 vCPUs (Intel Xeon).", "r²SCAN single point with band energies (19 atoms, 175 k-points, bands at 98 k-points): 57 s on 16 vCPUs (Intel Xeon).", "r²SCAN single point with density of states (19 atoms, 80 k-points, 640-point k-mesh for the density of states): 38 s on 16 vCPUs (Intel Xeon).", "r²SCAN+SOC single point with density of states (19 atoms, 80 k-points, 640-point k-mesh for the density of states): 54 s on 16 vCPUs (AMD EPYC).", "Together these used 79 vCPU-minutes."]}}